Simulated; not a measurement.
{"formula": "Cu2Au7", "space_group": "P-62m", "property": "Bader charges", "method": {"name": "r²SCAN, with Bader's analysis of the density", "program": "our DFT code", "known_error": "In our tests on over 100 crystals, our DFT code's and VASP's mean charges of an element differed by 0.01 e in the median, and by about 0.3 e at most, in perchlorates, where our DFT code's match a calculation with all the electrons."}, "notes": ["Sites are numbered by element in the order of the structure's list, and are given only where an element's atoms differ by 0.05 e or more.", "A Bader charge is not an oxidation state: in a salt it's usually smaller, and in an alloy it also counts how the atoms share the space.", "Our own script averages the atoms' charges, and gives any maximum of the density on a bond between two like atoms of a non-metal or metalloid to those atoms.", "Electrons between the atoms, as in an electride, count as an atom's unless the density has a maximum there.", "The values leave out spin–orbit coupling."], "caution": "The crystal's structure or ground state is in some doubt; see the notes after the results.", "values": {"mean_charges_e": {"Cu": 0.37, "Au": -0.11}, "charges_of_unlike_sites_e": {"Au1": -0.04, "Au2": -0.1, "Au3": -0.14}, "mean_basin_volumes_Å3": {"Cu": 11.8, "Au": 17.7}}, "structure": {"cell": {"a": 7.75, "c": 2.842}, "sites": [["Cu", "2c", "1/3", "2/3", 0], ["Au", "1b", 0, 0, 0.5], ["Au", "3f", 0.3155, 0, 0], ["Au", "3g", 0.6303, 0, 0.5]], "relaxed_in": "r²SCAN", "starting_structure": "a calculated one from the Alexandria database"}, "ground_state": {"method": "r²SCAN", "program": "our DFT code", "energy_above_hull_meV_per_atom": 45, "magnetic_order": "none"}, "notes_on_the_results": {"notes": ["The remaining notes are on the crystal's structure and ground state.", "Another structure of this formula, one from Alexandria in space group P-31m, lies 16 meV per atom below the crystal."]}, "run_times": {"this_property": ["Our DFT code, r²SCAN single point with Bader charges (9 atoms, 833 k-points): 37 s on 4 vCPUs (Intel Xeon)."]}}